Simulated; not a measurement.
{"formula": "BiIn3Te6", "space_group": "P2_1/m", "property": "effective masses", "method": {"name": "r²SCAN+rVV10 without spin–orbit coupling or phonons, as the bare bands' conductivity masses, averaged over each edge's carriers at 300 K", "program": "The DFT code and BoltzTraP2 26.3.1", "known_error": "Our tests don't cover masses that fail their checks, or that are from a gap under 0.1 eV."}, "notes": ["The remaining notes are on the crystal's structure and ground state.", "Without spin–orbit coupling, the gap in r²SCAN+rVV10 of a compound of Pb, Bi or Po can be far wider than the real one, as it is in PbTe and Bi₂Te₃."], "caution": "Some of these results are doubtful; see the notes after them.", "values": {"electron_mass_mₑ": null, "hole_mass_mₑ": null}, "structure": {"cell": {"a": 12.458, "b": 4.265, "c": 13.889, "beta": 116.92}, "sites": [["Bi", "2e", 0.2268, 0.25, 0.2398], ["In", "2e", 0.2086, 0.25, 0.9373], ["In", "2e", 0.4576, 0.25, 0.6641], ["In", "2e", 0.8454, 0.25, 0.3108], ["Te", "2e", 0.0066, 0.25, 0.7225], ["Te", "2e", 0.2067, 0.25, 0.5665], ["Te", "2e", 0.4352, 0.25, 0.1875], ["Te", "2e", 0.6366, 0.25, 0.5903], ["Te", "2e", 0.6503, 0.25, 0.1016], ["Te", "2e", 0.8723, 0.25, 0.961]], "relaxed_in": "r²SCAN+rVV10", "starting_structure": "a calculated one from the Alexandria database"}, "ground_state": {"method": "r²SCAN+rVV10", "program": "dft", "energy_above_hull_meV_per_atom": 69, "magnetic_order": "none"}, "notes_on_the_results": {"notes": ["Carrier masses, by BoltzTraP2 on the DFT code's bands in r²SCAN+rVV10 without spin–orbit coupling, whose gap is 0.06 eV. They are averaged over the carriers in all of a band edge's valleys at 300 K, with one relaxation time. Below, k is in the reciprocal axes of the conventional cell. The figures in these notes are only a guide, and aren't given as values.", "Electrons, whose edge lies at a point near k = (0.23, 0, −0.11): 0.15 mₑ at 2° from a, 0.19 along b and 0.39 at 2° from the normal to the ab plane, with a harmonic mean of 0.20. Their density-of-states mass, with all bands and valleys, is 0.32 mₑ. At the edge's own wavevector, the next band lies 0.59 eV higher. Among the states within 0.1 eV of the edge, that vertical distance falls to about 0.05 eV.", "Holes, whose edge lies at a point near k = (0.19, 0.21, −0.22): 0.28 mₑ along b, 0.49 at 2° from the normal to the bc plane and 1.37 at 2° from c, with a harmonic mean of 0.47. Their density-of-states mass, with all bands and valleys, is 1.21 mₑ. At the edge's own wavevector, the next band lies 0.77 eV lower. Among the states within 0.1 eV of the edge, that vertical distance falls to about 0.55 eV.", "With a gap under 0.1 eV the masses are unsure, since a slight error in the levels could close it, or change a light mass greatly."]}, "run_times": {"this_property": ["r²SCAN+rVV10 single point with band energies, 7 runs (20 atoms, 40 k-points): from 15 s (bands at 2 k-points) to 75 s (bands at 320 k-points) on 16 vCPUs (AMD EPYC), summing to 5.8 min.", "BoltzTraP2, band interpolation and Boltzmann transport (20 atoms, 5 bands, 691 irreducible k-points): 11 s on 4 vCPUs (Intel Xeon).", "Together these used 93 vCPU-minutes."]}}